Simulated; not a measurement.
{"material": "P6₃/mmc Mo₂GaC(10-12) on Fm-3m LaTe(100)", "family": "joints between two conductors", "design": {"substrate": "LaTe", "film": "Mo2GaC", "fit": 1}, "method": "One abrupt interface between two stoichiometric slabs in vacuum, at 0 K, with the film strained to the substrate. Indices are on the axes of each space group's standard setting. Each crystal was relaxed beforehand in r²SCAN+rVV10 in VASP. The learned potential PET-MAD ranked its faces and endings, and with D3 chose the arrangement, and but for magnetic metals and some other magnets set the film's thinning and inner displacements and each slab's far face, which DFT holds as they are. r²SCAN+rVV10 in our DFT code (PAW, 480 eV, dipole correction) relaxed up to 6 Å on each side of the interface, and the same atoms of each slab alone, for up to three pairs of endings. The values are those of the pair with the highest work of separation less the cost of its two cuts, which is the potential's less what the bare slabs gain in DFT.", "check_against_measurements": {"summary": "The works were compared with published values for 30 pairs. The 6 pairs of solid elements, whose values rest on estimated surface energies, were 0.27 J/m² off (root mean square), but the 24 of a metal on a carbide, nitride or boride, mostly measured as liquid drops and then raised by 28% (the median by which the solid metals' calculated surface energies exceed their liquids' measured surface tensions), were 1.3 J/m² too high on average, and their differences hardly beat predicting none (1.15 against 1.26 J/m²). The work functions of 41 faces, nearly all of elements, were 0.31 eV off, and 0.11 eV too low on average. Works between other compounds, and the distance, are unchecked. About a fifth of the library was added after this comparison: most of its magnets, ordered alloys and semimetals, every crystal of over 24 atoms, and those with Pr, Nd or a noble gas.", "properties": {"work of separation": {"bar": "missed, with an error in a change of 1.18 J/m², against a bar of 0.45 and 1.44 for predicting no change", "least_change_taken_as_resolved": "1.45 J/m²"}, "contact potential": {"bar": "missed, with an error in a change of 0.41 eV, against a bar of 0.30 and 0.82 for predicting no change", "least_change_taken_as_resolved": "0.45 eV"}}}, "warnings": ["Nothing tests how far the two crystals would react in time, or whether this interface could be grown. Other faces, endings or oxygen contents can give very different values."], "caution": "Some of these results are doubtful; see the notes after them.", "substrate": {"formula": "LaTe", "space_group": "Fm-3m", "lattice_lengths_A": [6.466, 6.466, 6.466], "face": "(100)", "cells_in_the_ending": 1, "outer_planes_before_relaxing": "LaTe, LaTe at 3.2 Å", "on_the_relaxed_bare_face": "each element's outermost atom lies at a depth of 0.0 Å for Te and 0.5 Å for La", "bare_work_function_eV": 2.82}, "film": {"formula": "Mo2GaC", "space_group": "P6_3/mmc", "lattice_lengths_A": [3.046, 3.046, 13.104], "face": "(10-12)", "cells_in_the_ending": 1, "outer_planes_before_relaxing": "Mo, MoGa at 0.9 Å, C₂ at 1.3 Å, MoGa at 1.6 Å (the cut goes through a plane of Mo₂, and leaves it partly filled, with Mo)", "on_the_relaxed_bare_face": "each element's outermost atom lies at a depth of 0.0 Å for Mo, 0.4 Å for Ga and 0.9 Å for C", "note": "The lattice lengths are the unstrained crystal's, and the bare levels the strained film's.", "bare_work_function_eV": 4.06}, "fit": "3 cells of Mo₂GaC(10-12) on 6 of LaTe(100), with [1-210] along [011], in 125.4 Å² and 168 atoms; the film is strained by +0.1% and −2.9% in the plane and +1.4% along its normal", "values": {"work_of_separation_J_per_m2": 2.01, "shortest_distance_across_A": 2.63, "contact_potential_eV": 1.24}, "standard_errors": {}, "definitions": {"work_of_separation_J_per_m2": "The energy to part the interface into two relaxed slabs, with the film still strained.", "shortest_distance_across_A": "The shortest distance between an atom of the substrate and one of the film.", "contact_potential_eV": "The film's work function less the substrate's, on the bare faces that join."}, "search": ["the learned potential PET-MAD, with D3's dispersion, relaxed 30 placings of 3 pairs of endings, and has a work of separation of 2.01 J/m² for this one", "LaTe ends, before relaxing and in one cell of its face, in LaTe, LaTe at 3.2 Å", "Mo₂GaC ends, before relaxing and in one cell of its face, in Mo, MoGa at 0.9 Å, C₂ at 1.3 Å, MoGa at 1.6 Å (the cut goes through a plane of Mo₂, and leaves it partly filled, with Mo)"], "other_endings": ["in the same DFT with Mo₂GaC ending in Mo, MoGa at 0.8 Å, C₂ at 1.2 Å, MoGa at 1.6 Å (the cut goes through a plane of Mo₂, and leaves it partly filled, with Mo), which ranks 0.33 J/m² behind: contact potential +1.12 eV and work of separation 1.87 J/m², with a bare work function of 3.94 eV for Mo₂GaC and C–La nearest across (its joined cell's furthest atom, of La, moved 1.46 Å; less sure, for a rearranged joined cell)", "in the same DFT with Mo₂GaC ending in MoGa, C₂ at 0.4 Å, MoGa at 0.8 Å, Mo₂ at 1.6 Å, which ranks 0.39 J/m² behind: contact potential +1.82 eV and work of separation 1.84 J/m², with a bare work function of 4.64 eV for Mo₂GaC and C–La nearest across (its joined cell's furthest atom, of La, moved 1.31 Å; less sure, for a rearranged joined cell)"], "bonding": "shortest distance across 2.63 Å (C–La, the film's atom first); contacts within 1.17 times their covalent radii and 0.7 Å of both atoms' shortest: C–La 3.2 per nm² at 2.63–2.66 Å, Mo–Te 4.8 per nm² at 2.65–3.09 Å, Ga–La 4.8 per nm² at 3.04–3.35 Å, Mo–La 6.4 per nm² at 3.07–3.35 Å", "structure": {"cell_A": [[9.145, 0.0, 0.0], [0.0, 13.717, 0.0], [0.0, 0.0, 38.4]], "symbols": "La Te La Te La Te La Te La Te La Te La Te La Te La Te La Te La Te La Te La Te La Te La Te La Te La Te La Te La Te La Te La Te La Te La Te La Te Mo Ga Mo C C Mo Ga Mo Mo Ga Mo C C Mo Ga Mo Mo Ga Mo C C Mo Ga Mo Mo Ga Mo C C Mo Ga Mo Mo Ga Mo C C Mo Ga Mo Mo Ga Mo C C Mo Ga Mo Mo Ga Mo C C Mo Ga Mo Mo Ga Mo C C Mo Ga Mo Mo Ga Mo C C Mo Ga Mo Mo Ga Mo C C Mo Ga Mo Mo Ga Mo C C Mo Ga Mo Mo Ga Mo C C Mo Ga Mo Mo Ga Mo C C Mo Ga Mo Mo Ga Mo C C Mo Ga Mo Mo Ga Mo C C Mo Ga Mo", "substrate_atoms": 48, "positions_from_the_learned_potential_A": [[2.3, 2.28, 7.59], [0.02, 13.71, 7.17], [0.01, 13.71, 10.51], [2.29, 2.28, 10.66], [2.28, 2.28, 13.78], [0.01, 13.71, 13.81], [8.86, 13.27, 18.4], [2.29, 2.27, 16.95], [2.3, 6.85, 7.59], [0.02, 4.56, 7.17], [0.01, 4.57, 10.51], [2.29, 6.85, 10.66], [2.28, 6.87, 13.78], [0.01, 4.58, 13.84], [8.94, 4.54, 17.17], [2.28, 6.78, 16.97], [2.3, 11.42, 7.59], [0.02, 9.14, 7.17], [0.01, 9.14, 10.51], [2.29, 11.43, 10.66], [2.28, 11.44, 13.81], [9.14, 9.13, 13.95], [0.16, 9.16, 17.62], [2.25, 11.58, 16.99], [6.87, 2.28, 7.59], [4.59, 13.71, 7.17], [4.58, 13.71, 10.51], [6.87, 2.28, 10.66], [6.85, 2.3, 13.72], [4.56, 13.71, 13.81], [4.76, 13.33, 18.35], [6.86, 1.94, 16.68], [6.87, 6.85, 7.59], [4.59, 4.56, 7.17], [4.58, 4.57, 10.51], [6.87, 6.85, 10.66], [6.85, 6.85, 13.9], [4.56, 4.58, 13.84], [4.78, 4.53, 17.19], [6.84, 7.03, 17.29], [6.87, 11.42, 7.59], [4.59, 9.14, 7.17], [4.58, 9.14, 10.51], [6.87, 11.43, 10.66], [6.85, 11.44, 13.78], [4.57, 9.13, 13.95], [4.38, 9.17, 17.63], [6.82, 11.26, 16.91], [6.85, 4.51, 31.23], [0.76, 1.99, 30.84], [8.38, 13.57, 30.31], [0.76, 12.17, 30.35], [8.38, 5.49, 30.38], [8.38, 10.84, 29.76], [6.86, 8.6, 29.82], [8.38, 3.61, 29.04], [0.76, 6.05, 29.03], [8.38, 1.12, 28.08], [6.85, 12.61, 28.11], [8.38, 11.18, 27.78], [0.76, 4.35, 27.79], [0.76, 9.8, 27.29], [8.38, 7.61, 27.36], [6.86, 2.66, 26.5], [8.38, 5.09, 26.51], [0.75, 0.11, 25.68], [8.38, 11.62, 25.67], [0.76, 10.23, 25.27], [8.38, 3.38, 25.26], [8.38, 8.85, 24.87], [6.86, 6.65, 24.85], [8.37, 1.64, 24.06], [0.76, 4.12, 24.02], [8.37, 12.82, 23.15], [6.85, 10.65, 23.22], [8.38, 9.26, 22.75], [0.75, 2.36, 22.83], [0.74, 7.85, 22.29], [8.35, 5.66, 22.34], [6.85, 0.7, 21.5], [8.39, 3.11, 21.58], [0.87, 11.88, 20.82], [8.39, 9.74, 20.77], [6.86, 8.47, 20.18], [8.4, 1.38, 20.21], [8.31, 7.0, 20.02], [6.87, 4.76, 19.89], [0.86, 2.36, 19.32], [0.76, 4.51, 31.23], [3.81, 1.99, 30.84], [2.28, 13.57, 30.31], [3.81, 12.17, 30.35], [2.28, 5.49, 30.38], [2.28, 10.84, 29.76], [0.76, 8.6, 29.82], [2.28, 3.61, 29.04], [3.8, 6.05, 29.03], [2.28, 1.12, 28.08], [0.76, 12.61, 28.11], [2.28, 11.18, 27.78], [3.8, 4.35, 27.79], [3.81, 9.8, 27.29], [2.28, 7.61, 27.36], [0.76, 2.66, 26.5], [2.28, 5.09, 26.51], [3.8, 0.11, 25.68], [2.28, 11.62, 25.67], [3.8, 10.23, 25.27], [2.28, 3.38, 25.26], [2.28, 8.85, 24.87], [0.76, 6.65, 24.85], [2.28, 1.64, 24.08], [3.81, 4.13, 24.02], [2.29, 12.84, 23.19], [0.77, 10.62, 23.22], [2.28, 9.22, 22.74], [3.81, 2.37, 22.83], [3.82, 7.84, 22.29], [2.27, 5.66, 22.3], [0.74, 0.69, 21.56], [2.28, 3.09, 21.6], [3.74, 11.88, 20.81], [2.29, 9.68, 20.77], [0.74, 8.4, 20.08], [2.29, 1.23, 20.28], [2.28, 7.05, 19.84], [0.78, 4.82, 20.03], [3.72, 2.38, 19.33], [3.81, 4.51, 31.23], [6.86, 1.99, 30.84], [5.33, 13.57, 30.31], [6.85, 12.17, 30.35], [5.33, 5.49, 30.38], [5.33, 10.84, 29.76], [3.81, 8.6, 29.82], [5.33, 3.61, 29.04], [6.85, 6.05, 29.03], [5.33, 1.12, 28.08], [3.81, 12.61, 28.11], [5.33, 11.18, 27.78], [6.85, 4.35, 27.79], [6.85, 9.8, 27.29], [5.33, 7.61, 27.36], [3.81, 2.66, 26.5], [5.33, 5.09, 26.51], [6.85, 0.11, 25.68], [5.33, 11.62, 25.67], [6.85, 10.23, 25.27], [5.33, 3.38, 25.26], [5.33, 8.85, 24.87], [3.81, 6.65, 24.85], [5.34, 1.64, 24.06], [6.86, 4.11, 24.01], [5.34, 12.83, 23.16], [3.8, 10.61, 23.22], [5.33, 9.25, 22.76], [6.86, 2.36, 22.8], [6.86, 7.88, 22.34], [5.37, 5.66, 22.35], [3.83, 0.7, 21.55], [5.33, 3.12, 21.58], [6.84, 11.91, 20.7], [5.33, 9.72, 20.78], [3.83, 8.39, 20.09], [5.31, 1.39, 20.2], [5.4, 6.99, 20.02], [3.77, 4.83, 20.05], [6.86, 2.34, 19.28]], "relaxed_positions_A": [[2.3, 2.28, 7.59], [0.02, 13.71, 7.17], [0.01, 13.71, 10.51], [2.29, 2.28, 10.66], [2.29, 2.25, 13.8], [0.02, 13.68, 13.81], [8.93, 13.4, 18.36], [2.28, 2.11, 16.98], [2.3, 6.85, 7.59], [0.02, 4.56, 7.17], [0.01, 4.57, 10.51], [2.29, 6.85, 10.66], [2.29, 6.85, 13.84], [0.02, 4.55, 13.84], [8.91, 4.43, 17.18], [2.28, 6.74, 17.04], [2.3, 11.42, 7.59], [0.02, 9.14, 7.17], [0.01, 9.14, 10.51], [2.29, 11.43, 10.66], [2.29, 11.39, 13.82], [9.14, 9.12, 13.96], [0.18, 9.14, 17.73], [2.29, 11.55, 17.02], [6.87, 2.28, 7.59], [4.59, 13.71, 7.17], [4.58, 13.71, 10.51], [6.87, 2.28, 10.66], [6.86, 2.27, 13.73], [4.56, 13.68, 13.81], [4.79, 13.4, 18.36], [6.86, 1.86, 16.68], [6.87, 6.85, 7.59], [4.59, 4.56, 7.17], [4.58, 4.57, 10.51], [6.87, 6.85, 10.66], [6.86, 6.82, 13.94], [4.56, 4.55, 13.84], [4.8, 4.43, 17.18], [6.86, 7.0, 17.37], [6.87, 11.42, 7.59], [4.59, 9.14, 7.17], [4.58, 9.14, 10.51], [6.87, 11.43, 10.66], [6.86, 11.42, 13.81], [4.58, 9.12, 13.96], [4.39, 9.14, 17.73], [6.86, 11.27, 16.97], [6.85, 4.58, 31.27], [0.76, 2.06, 30.88], [8.38, 13.64, 30.35], [0.76, 12.24, 30.39], [8.38, 5.56, 30.42], [8.38, 10.91, 29.8], [6.86, 8.67, 29.87], [8.38, 3.68, 29.09], [0.76, 6.12, 29.08], [8.38, 1.19, 28.13], [6.85, 12.68, 28.15], [8.38, 11.25, 27.83], [0.76, 4.42, 27.83], [0.76, 9.87, 27.34], [8.38, 7.68, 27.41], [6.85, 2.73, 26.55], [8.38, 5.16, 26.55], [0.75, 0.18, 25.72], [8.38, 11.69, 25.71], [0.76, 10.31, 25.31], [8.38, 3.45, 25.31], [8.38, 8.92, 24.91], [6.85, 6.72, 24.9], [8.37, 1.71, 24.11], [0.75, 4.2, 24.04], [8.34, 12.88, 23.17], [6.85, 10.71, 23.28], [8.38, 9.33, 22.79], [0.75, 2.44, 22.89], [0.75, 7.9, 22.4], [8.35, 5.69, 22.35], [6.85, 0.73, 21.53], [8.38, 3.15, 21.62], [0.83, 11.91, 20.79], [8.38, 9.75, 20.8], [6.85, 8.47, 20.29], [8.4, 1.43, 20.26], [8.31, 7.0, 20.1], [6.85, 4.77, 19.8], [0.86, 2.39, 19.36], [0.76, 4.58, 31.27], [3.81, 2.06, 30.88], [2.28, 13.64, 30.35], [3.8, 12.24, 30.39], [2.28, 5.56, 30.42], [2.28, 10.91, 29.8], [0.76, 8.67, 29.87], [2.28, 3.68, 29.09], [3.8, 6.12, 29.08], [2.28, 1.19, 28.13], [0.76, 12.68, 28.15], [2.28, 11.25, 27.83], [3.8, 4.42, 27.83], [3.8, 9.87, 27.34], [2.28, 7.68, 27.41], [0.76, 2.73, 26.55], [2.28, 5.16, 26.55], [3.8, 0.18, 25.72], [2.28, 11.69, 25.71], [3.8, 10.31, 25.31], [2.28, 3.45, 25.31], [2.28, 8.92, 24.91], [0.76, 6.72, 24.9], [2.28, 1.72, 24.13], [3.81, 4.2, 24.04], [2.28, 12.9, 23.22], [0.75, 10.71, 23.26], [2.28, 9.31, 22.81], [3.81, 2.44, 22.89], [3.81, 7.9, 22.4], [2.28, 5.7, 22.27], [0.75, 0.72, 21.61], [2.28, 3.13, 21.66], [3.73, 11.91, 20.79], [2.28, 9.71, 20.83], [0.73, 8.4, 20.23], [2.28, 1.27, 20.36], [2.28, 7.1, 19.89], [0.79, 4.84, 20.03], [3.7, 2.39, 19.36], [3.8, 4.58, 31.27], [6.86, 2.06, 30.88], [5.33, 13.64, 30.35], [6.85, 12.24, 30.39], [5.33, 5.56, 30.42], [5.33, 10.91, 29.8], [3.81, 8.67, 29.87], [5.33, 3.68, 29.09], [6.85, 6.12, 29.08], [5.33, 1.19, 28.13], [3.8, 12.68, 28.15], [5.33, 11.25, 27.83], [6.85, 4.42, 27.83], [6.85, 9.87, 27.34], [5.33, 7.68, 27.41], [3.81, 2.73, 26.55], [5.33, 5.16, 26.55], [6.85, 0.18, 25.72], [5.33, 11.69, 25.71], [6.85, 10.31, 25.31], [5.33, 3.45, 25.31], [5.33, 8.92, 24.91], [3.81, 6.72, 24.9], [5.33, 1.71, 24.11], [6.85, 4.18, 24.03], [5.37, 12.88, 23.17], [3.81, 10.71, 23.26], [5.33, 9.33, 22.79], [6.85, 2.42, 22.86], [6.85, 7.93, 22.44], [5.36, 5.69, 22.35], [3.81, 0.72, 21.61], [5.33, 3.14, 21.62], [6.86, 11.92, 20.65], [5.32, 9.75, 20.8], [3.83, 8.4, 20.23], [5.3, 1.43, 20.26], [5.4, 7.0, 20.1], [3.78, 4.84, 20.03], [6.85, 2.35, 19.28]], "largest_force_eV_per_A": 0.021}, "notes_on_the_results": {"warnings": ["The joined cell has rearranged, moving an atom of La in LaTe by 1.4 Å, and another search could end elsewhere."]}, "run_times": ["structure search with the learned potential PET-MAD and D3 (168 atoms): 405 s on 16 vCPUs (AMD EPYC).", "r²SCAN+rVV10 relaxation of a slab in our DFT code, 7 runs (48 to 168 atoms): 42 to 1,494 s each on 16 vCPUs (Intel Xeon).", "r²SCAN+rVV10 single point of a slab in our DFT code, 7 runs (48 to 168 atoms): 38 to 860 s each on 16 vCPUs (AMD EPYC, Intel Xeon)."]}